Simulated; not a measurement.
{"material": "amorphous SiO₂/largely crystalline HfO₂ with an oxide layer of 50% Ra and 50% Th", "family": "dipole layers between amorphous silica and largely crystalline hafnia", "design": {"dopant": "Ra", "codopant": "Th", "share": 50}, "added_cations_1e14_per_cm2": {"Ra": 3.63, "Th": 3.63}, "method": "Learned potentials made this structure. NEP89 quenched the two films, and PET-MAD relaxed them, and then, with every mass set to 25 u, melted the middle of the stack at 5000 K, held it at 3200 K for 4.5 ps, cooled it to 1400 K in 9 ps and then to 100 K, and relaxed it. r²SCAN at 500 eV (PAW, Γ point, dipole correction) then relaxed it for up to 12 steps, towards 0.12 eV/Å. Atoms tagged 0 stayed where the potentials put them, and those tagged 2 moved as one body. The undoped stacks' and crystalline oxides' values were calculated beforehand in the DFT code, with the same PAW files. A threshold shift is the vacuum step of a blank, which is the same stack with a layer of HfO₂, less this stack's.", "check_against_measurements": "This method missed its check: for six elements, differences between mean shifts were 0.32 V off, where 0.25 was allowed and predicting no change gives 0.44. That supports a large change's direction, and not its size. The other quantities are unchecked. No measured shift was compared for Ra. No measured shift was compared for Th.", "limits": "There is no silicon channel, gate metal or fixed charge, and the layer was put at the interface by hand. The potentials have no explicit long-range electrostatics. PET-MAD's energies favour large dipoles more than r²SCAN's do, so it probably exaggerates differences between layers. The slab's free faces can set its gap. The melt's height is fixed by an assumed volume for each oxide, which the added thickness mostly repeats.", "note": "This is one small glass. Its step scatters from glass to glass by 0.6 to 1.2 V, depending on the layer, so only the mean of many is a prediction. A state's shares are as the DFT code divides it among the atoms, and another division would give other shares.", "zero_of_the_shifts": "The blank only adds HfO₂ to HfO₂, which should shift nothing, yet its vacuum step lies 0.26 ± 0.05 V from that of the stack with no layer, for an unknown cause. So the zero of these shifts is unsure by about that much, and those from the blank were mostly more negative than the measured ones.", "threshold_shift_of_all_cells_V": {"mean": -0.759, "standard_error": 0.076, "cells": 128, "mean_from_the_stack_with_no_layer": -0.494}, "r2SCAN": {"vacuum_step_hafnia_less_silica_eV": -2.264, "slab_gap_eV": 3.853, "highest_filled_state_shares": {"Si": 0.01, "O": 0.91, "Hf": 0.01, "Ra": 0.03, "Th": 0.04}, "lowest_empty_state_shares": {"Si": 0.0, "O": 0.39, "Hf": 0.61, "Ra": 0.0, "Th": 0.0}, "threshold_shift_V": -0.041, "largest_force_left_eV_per_angstrom": 0.108, "dopants": {"Ra": {"effective_coordination_number": 6.28, "oxygen_bond_angstrom": 2.803, "share_of_its_oxygens_on_Si": 0.39, "share_of_its_oxygens_on_Hf": 0.52}, "Th": {"effective_coordination_number": 4.42, "oxygen_bond_angstrom": 2.26, "share_of_its_oxygens_on_Si": 0.59, "share_of_its_oxygens_on_Hf": 0.24}}, "Si_O_Si_bridges": 42, "oxygens_on_one_Si": 13, "O_O_bonds": 0}, "structure_from_the_learned_potentials": {"cell_angstrom": [10.5, 10.5, 30.0], "elements": "Si O Si Si Si O O Si O O Si O O O O O Si O Si O O O O Si O Si Si O O O O Si O O O Si Si Si O O O Si Si Si Si O Si O O O O O O Si O O Si O O O O O O O O O Si O O Si O O Hf Hf O O O O Hf O Hf O O O O O O O Hf O O O O Hf Hf O O O Hf Hf O O Hf Hf O O O Hf O O O O O O O Hf Hf O Hf O O O O O O O O Hf O Hf O Hf Hf O O Hf O Hf O Hf O Hf Hf O Ra O O Ra O Ra Th O Th Ra O O O Th O Th O O O O", "tags": "00010100000110000111010101100011010000111011011010101100001101001110101121222121112211121121222212212221221122112221221111221112121121122122111111111111111111111111", "positions_angstrom": [[4.517, 4.554, 6.254], [3.075, 4.313, 6.947], [4.161, 9.939, 6.271], [0.262, 6.342, 13.341], [8.043, 7.101, 6.336], [4.278, 0.458, 10.267], [4.951, 3.144, 5.597], [3.866, 0.668, 8.752], [1.1, 3.578, 8.614], [8.564, 9.489, 8.702], [5.426, 1.963, 6.614], [8.419, 8.29, 11.26], [9.871, 10.439, 10.837], [9.339, 2.092, 8.342], [1.422, 2.11, 6.506], [8.844, 5.83, 5.74], [1.598, 0.598, 7.087], [1.89, 7.318, 16.206], [5.632, 10.424, 11.032], [7.185, 7.038, 15.503], [9.036, 8.365, 6.398], [3.598, 7.206, 10.903], [6.899, 2.22, 7.18], [2.854, 6.619, 17.301], [2.257, 0.732, 8.566], [5.251, 7.331, 10.829], [8.548, 9.6, 10.343], [7.51, 6.721, 7.834], [4.508, 1.939, 7.968], [8.569, 0.456, 6.445], [0.84, 5.339, 14.457], [2.476, 7.953, 11.772], [5.689, 4.797, 7.36], [1.498, 1.317, 11.198], [2.621, 10.382, 6.051], [6.006, 6.187, 8.133], [9.541, 4.578, 6.455], [8.461, 1.982, 6.961], [9.95, 7.546, 14.063], [5.735, 6.236, 9.723], [1.734, 9.167, 11.032], [9.264, 9.726, 7.235], [2.364, 2.559, 11.69], [4.711, 2.784, 12.06], [1.624, 3.633, 7.061], [3.218, 8.442, 13.159], [4.302, 9.5, 13.782], [5.227, 0.574, 5.799], [5.847, 7.003, 12.301], [0.638, 4.596, 6.196], [1.315, 3.716, 12.188], [5.017, 7.252, 7.412], [5.297, 10.105, 12.65], [0.797, 10.389, 11.607], [9.304, 4.631, 8.089], [4.519, 5.859, 5.263], [5.155, 7.275, 5.786], [0.322, 10.137, 7.28], [5.38, 8.709, 14.691], [7.301, 0.111, 10.816], [6.736, 7.377, 5.402], [5.607, 8.853, 10.435], [4.384, 8.617, 5.364], [4.37, 9.854, 7.91], [9.776, 5.447, 12.372], [9.708, 3.529, 10.55], [10.172, 3.905, 12.048], [8.979, 3.137, 5.939], [0.686, 10.216, 13.199], [10.008, 3.449, 8.974], [3.365, 10.4, 14.715], [9.564, 2.918, 13.171], [3.787, 2.964, 23.217], [2.234, 6.644, 20.602], [9.03, 1.553, 22.732], [3.789, 1.592, 24.692], [2.04, 4.082, 22.915], [0.254, 0.162, 20.828], [0.288, 2.967, 23.212], [7.218, 5.498, 20.521], [5.398, 1.694, 20.535], [1.643, 4.854, 20.16], [5.536, 1.553, 22.731], [3.785, 6.852, 24.662], [3.389, 2.144, 12.922], [0.429, 7.731, 20.802], [0.273, 2.725, 21.027], [2.042, 9.338, 22.903], [5.664, 6.652, 20.64], [4.086, 5.517, 20.312], [7.288, 4.412, 24.736], [2.661, 7.485, 18.734], [3.784, 4.41, 24.737], [0.291, 8.222, 23.183], [5.536, 5.56, 24.301], [9.036, 4.079, 22.92], [8.128, 10.111, 13.836], [3.793, 9.648, 24.721], [9.04, 0.297, 24.309], [0.118, 9.268, 19.276], [5.535, 4.08, 22.925], [0.29, 4.412, 24.73], [7.29, 8.218, 23.188], [3.414, 3.923, 19.275], [0.287, 6.852, 24.655], [5.533, 6.807, 22.709], [3.669, 2.816, 21.084], [7.295, 9.119, 19.199], [5.545, 9.336, 22.906], [2.04, 6.812, 22.705], [5.809, 1.701, 11.564], [5.667, 7.786, 18.922], [7.285, 1.594, 24.693], [0.292, 9.649, 24.721], [0.29, 1.593, 24.682], [9.132, 1.537, 20.63], [3.792, 8.219, 23.185], [7.285, 6.852, 24.664], [8.898, 6.533, 20.574], [3.846, 8.013, 21.024], [7.272, 2.322, 21.054], [2.002, 2.445, 18.948], [9.032, 6.808, 22.706], [7.294, 9.649, 24.727], [7.291, 8.079, 21.058], [5.028, 2.798, 18.861], [4.339, 9.472, 17.328], [2.039, 5.56, 24.294], [3.814, 0.314, 20.7], [7.285, 2.966, 23.218], [9.228, 2.503, 18.907], [5.748, 8.094, 16.578], [9.037, 5.56, 24.296], [0.044, 9.257, 17.257], [5.907, 0.03, 19.478], [5.543, 0.298, 24.31], [2.043, 1.555, 22.73], [0.278, 3.728, 18.933], [9.04, 9.337, 22.904], [2.043, 0.298, 24.307], [2.02, 10.054, 19.165], [1.994, 1.207, 20.603], [3.917, 9.306, 19.265], [8.824, 10.426, 19.364], [8.757, 0.992, 16.748], [3.618, 3.246, 10.864], [1.449, 6.857, 12.358], [4.117, 5.539, 14.115], [0.061, 3.789, 16.921], [9.566, 6.442, 16.688], [1.271, 9.461, 15.247], [6.964, 1.915, 15.014], [7.632, 1.602, 13.082], [4.695, 1.623, 16.329], [9.715, 5.357, 19.257], [3.131, 3.422, 15.433], [2.612, 5.063, 17.73], [1.115, 3.127, 15.069], [8.969, 7.858, 19.059], [7.634, 8.025, 13.395], [7.257, 9.271, 17.227], [5.578, 3.762, 12.949], [0.742, 1.018, 15.747], [4.371, 6.614, 16.695]]}, "structure_after_r2SCAN": {"cell_angstrom": [10.5, 10.5, 30.0], "elements": "Si O Si Si Si O O Si O O Si O O O O O Si O Si O O O O Si O Si Si O O O O Si O O O Si Si Si O O O Si Si Si Si O Si O O O O O O Si O O Si O O O O O O O O O Si O O Si O O Hf Hf O O O O Hf O Hf O O O O O O O Hf O O O O Hf Hf O O O Hf Hf O O Hf Hf O O O Hf O O O O O O O Hf Hf O Hf O O O O O O O O Hf O Hf O Hf Hf O O Hf O Hf O Hf O Hf Hf O Ra O O Ra O Ra Th O Th Ra O O O Th O Th O O O O", "tags": "00010100000110000111010101100011010000111011011010101100001101001110101121222121112211121121222212212221221122112221221111221112121121122122111111111111111111111111", "positions_angstrom": [[4.517, 4.554, 6.254], [3.075, 4.313, 6.947], [4.161, 9.939, 6.271], [0.441, 6.479, 13.232], [8.043, 7.101, 6.336], [4.333, 0.443, 10.25], [4.951, 3.144, 5.597], [3.866, 0.668, 8.752], [1.1, 3.578, 8.614], [8.564, 9.489, 8.702], [5.426, 1.963, 6.614], [8.599, 8.412, 11.254], [10.035, 10.527, 10.691], [9.339, 2.092, 8.342], [1.422, 2.11, 6.506], [8.844, 5.83, 5.74], [1.598, 0.598, 7.087], [2.252, 7.472, 16.145], [5.763, 10.52, 10.979], [7.457, 7.196, 15.453], [9.036, 8.365, 6.398], [3.8, 7.334, 10.915], [6.899, 2.22, 7.18], [3.188, 6.793, 17.269], [2.257, 0.732, 8.566], [5.445, 7.431, 10.809], [8.665, 9.705, 10.319], [7.51, 6.721, 7.834], [4.508, 1.939, 7.968], [8.569, 0.456, 6.445], [1.08, 5.492, 14.327], [2.646, 8.096, 11.717], [5.689, 4.797, 7.36], [1.607, 1.44, 11.089], [2.621, 10.382, 6.051], [6.006, 6.187, 8.133], [9.541, 4.578, 6.455], [8.461, 1.982, 6.961], [10.154, 7.684, 13.982], [5.814, 6.266, 9.728], [1.93, 9.295, 10.922], [9.264, 9.726, 7.235], [2.456, 2.707, 11.529], [4.8, 2.911, 11.93], [1.624, 3.633, 7.061], [3.345, 8.594, 13.14], [4.504, 9.594, 13.754], [5.227, 0.574, 5.799], [6.087, 7.122, 12.261], [0.638, 4.596, 6.196], [1.408, 3.867, 11.993], [5.017, 7.252, 7.412], [5.483, 10.174, 12.607], [0.948, 10.49, 11.483], [9.304, 4.631, 8.089], [4.519, 5.859, 5.263], [5.155, 7.275, 5.786], [0.322, 10.137, 7.28], [5.547, 8.751, 14.654], [7.44, 0.239, 10.782], [6.736, 7.377, 5.402], [5.813, 8.942, 10.375], [4.384, 8.617, 5.364], [4.37, 9.854, 7.91], [9.91, 5.586, 12.3], [9.691, 3.575, 10.546], [10.266, 4.031, 11.992], [8.979, 3.137, 5.939], [0.856, 10.308, 13.07], [10.008, 3.449, 8.974], [3.635, 10.564, 14.678], [9.711, 3.067, 13.152], [4.27, 3.146, 23.14], [2.686, 6.821, 20.528], [9.513, 1.736, 22.654], [4.272, 1.774, 24.614], [2.522, 4.264, 22.838], [0.681, 0.36, 20.756], [0.771, 3.15, 23.135], [7.704, 5.713, 20.385], [5.865, 1.892, 20.451], [2.125, 5.018, 20.181], [6.018, 1.736, 22.654], [4.268, 7.034, 24.585], [3.434, 2.382, 12.832], [0.878, 7.934, 20.761], [0.755, 2.906, 20.989], [2.525, 9.521, 22.826], [6.151, 6.858, 20.552], [4.566, 5.734, 20.206], [7.77, 4.595, 24.658], [3.031, 7.7, 18.688], [4.267, 4.592, 24.66], [0.773, 8.404, 23.106], [6.018, 5.742, 24.224], [9.518, 4.261, 22.843], [8.24, 10.348, 13.773], [4.276, 9.83, 24.644], [9.523, 0.48, 24.232], [0.539, 9.475, 19.18], [6.018, 4.262, 22.848], [0.772, 4.594, 24.653], [7.773, 8.401, 23.11], [3.874, 4.121, 19.23], [0.769, 7.034, 24.578], [6.016, 6.989, 22.632], [4.158, 3.038, 21.026], [7.742, 9.325, 19.071], [6.027, 9.519, 22.829], [2.522, 6.994, 22.628], [5.849, 1.763, 11.472], [6.116, 7.966, 18.839], [7.767, 1.776, 24.615], [0.774, 9.832, 24.644], [0.772, 1.775, 24.605], [9.601, 1.76, 20.531], [4.274, 8.402, 23.108], [7.767, 7.034, 24.586], [9.393, 6.742, 20.472], [4.318, 8.206, 20.966], [7.739, 2.532, 20.987], [2.472, 2.64, 18.886], [9.514, 6.991, 22.628], [7.777, 9.831, 24.649], [7.754, 8.28, 20.986], [5.481, 2.994, 18.797], [4.732, 9.677, 17.309], [2.522, 5.742, 24.216], [4.251, 0.546, 20.639], [7.767, 3.148, 23.141], [9.753, 2.724, 18.835], [6.089, 8.247, 16.548], [9.52, 5.742, 24.219], [0.445, 9.495, 17.192], [6.34, 0.19, 19.474], [6.025, 0.48, 24.233], [2.526, 1.738, 22.652], [0.787, 3.957, 18.754], [9.522, 9.519, 22.827], [2.526, 0.48, 24.23], [2.45, 10.259, 19.137], [2.418, 1.408, 20.527], [4.35, 9.513, 19.228], [9.248, 10.645, 19.283], [9.118, 1.294, 16.638], [3.733, 3.314, 10.692], [1.591, 7.002, 12.225], [4.458, 5.807, 14.091], [0.482, 3.963, 16.781], [9.925, 6.593, 16.562], [1.53, 9.634, 15.138], [7.208, 2.219, 14.985], [7.703, 1.835, 13.023], [5.012, 1.767, 16.324], [10.259, 5.587, 19.178], [3.483, 3.663, 15.434], [2.882, 5.262, 17.764], [1.534, 3.29, 14.89], [9.417, 8.058, 18.969], [7.834, 8.229, 13.363], [7.615, 9.477, 17.132], [5.727, 3.873, 12.768], [1.08, 1.208, 15.586], [4.727, 6.75, 16.74]]}, "run_times": ["melt and quench of 2 cells with the learned potential PET-MAD, 64 runs (164 atoms): 2,146 to 8,077 s each on 4 vCPUs (AMD EPYC, Intel Xeon).", "r²SCAN relaxation, 128 runs (164 atoms): 296 to 2,464 s each on 16 vCPUs (AMD EPYC, Intel Xeon).", "HSE06 single point, 4 runs (164 atoms): 992 to 1,272 s each on 16 vCPUs (Intel Xeon)."]}